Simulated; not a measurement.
{"formula": "Mg2MnTe3", "space_group": "Cc", "property": "a calculation that gave no result", "of": {"calculation": "a slab", "settings": {"faces": 3, "most_electrons": 3000, "hybrid_electrons": 1650, "states": true, "thickness": 12, "hybrid": true}, "face": "(3 3 -1)", "cut": "2 of 2"}, "method": {"name": "a slab, for the crystal as relaxed in r²SCAN+rVV10", "program": "dft"}, "notes": ["The remaining notes are on the crystal's structure and ground state.", "Without a U, the gap in r²SCAN+rVV10 of a compound with moments on an open d shell can be several times too narrow.", "With spin–orbit coupling a gap in r²SCAN+rVV10 is usually too narrow, so it needn't be nearer the real one than the gap without.", "r²SCAN+rVV10 can choose the wrong magnetic order, or give one to a crystal that really has none."], "caution": "The crystal's structure or ground state is in some doubt; see the notes after the results.", "structure": {"cell": {"a": 7.832, "b": 13.558, "c": 7.817, "beta": 109.44}, "sites": [["Mg", "4a", 0, 0.0835, 0], ["Mg", "4a", -0.0004, 0.2514, 0.4998], ["Mn", "4a", 0.4997, 0.0822, 0.5], ["Te", "4a", 0.1217, 0.4197, 0.3702], ["Te", "4a", 0.1229, 0.2532, 0.8773], ["Te", "4a", 0.13, 0.0839, 0.3776]], "relaxed_in": "r²SCAN+rVV10", "starting_structure": "a calculated one from the Alexandria database"}, "ground_state": {"method": "r²SCAN+rVV10", "program": "dft", "energy_above_hull_meV_per_atom": 16, "magnetic_order": "antiferromagnetic"}, "notes_on_the_results": {"notes": ["The slab of (3 3 -1) gave no values. A run needed more time or memory than it was given.", "The remaining notes are on the crystal's structure and ground state.", "The ground state's band edges weren't searched for again with spin–orbit coupling, so its gap with that may be too wide."]}, "run_times": {"this_calculation": ["The learned potential PET-OMat, first guess at the structure, which DFT may not use (24 atoms): 10 s on 4 vCPUs (AMD EPYC).", "The learned potential PET-OMat, screening and relaxations of candidate slabs, 5 runs: from 13 s (at most 96 atoms) to 6.9 min (at most 96 atoms, 12 faces) on 16 vCPUs, summing to 12 min.", "r²SCAN+rVV10 single point, 20 runs (spin-polarised): from 16 s (24 atoms, 24 k-points) to 10 min (48 atoms, 49 k-points, cell with vacuum) on 16 vCPUs, summing to 47 min.", "r²SCAN+rVV10 single point, 3 runs (192 atoms, 2 k-points, spin-polarised, cell with vacuum): 3.3 to 15 min each on 32 vCPUs (Intel Xeon), summing to 24 min.", "r²SCAN+rVV10 relaxation in a fixed cell, 8 runs (spin-polarised, cell with vacuum): from 69 s (24 atoms, 9 k-points, 10 steps) to 5.8 min (48 atoms, 9 k-points, 6 steps) on 16 vCPUs, summing to 24 min.", "r²SCAN+rVV10 relaxation in a fixed cell (192 atoms, 2 k-points, spin-polarised, cell with vacuum, 4 steps): 8.3 min on 32 vCPUs (Intel Xeon).", "r²SCAN+rVV10 single point with band energies, 3 runs (spin-polarised): from 21 s (24 atoms, 12 k-points, bands at 1 k-point) to 14 min (72 atoms, 6 k-points, bands at 17 k-points, cell with vacuum) on 16 vCPUs (Intel Xeon), summing to 24 min.", "r²SCAN+rVV10 single point with band energies (192 atoms, 2 k-points, bands at 10 k-points, spin-polarised, cell with vacuum): 33 min on 32 vCPUs (Intel Xeon).", "HSE06 single point with band energies (24 atoms, 12 k-points, bands at 6 k-points, spin-polarised): 3.8 min on 32 vCPUs (Intel Xeon).", "HSE06 single point, 3 runs (spin-polarised, cell with vacuum): from 2.9 min (48 atoms, 2 k-points) to 5.8 min (24 atoms, 9 k-points) on 16 vCPUs (Intel Xeon), summing to 13 min.", "r²SCAN+rVV10 single point, out of memory (192 atoms, 12 k-points, spin-polarised, cell with vacuum): 17 s on 16 vCPUs (AMD EPYC).", "Together these used 69 vCPU-hours."]}}